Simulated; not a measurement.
{"formula": "Ir4Si5", "space_group": "P2_1/m", "property": "phonon spectrum", "method": {"name": "harmonic phonons by finite displacements in r²SCAN", "program": "The DFT code for the forces and phonopy 4.13 for the interpolation, with our own scripts for the force constants and sums", "known_error": "In our tests on crystals that r²SCAN makes metals without moments, the entropy at 298 K was typically 2% from the measured one and at worst 13% too low (13 crystals), the highest optical frequency at Γ, without any longitudinal shift, typically 4% and at worst 14% (14), and the zone's boundary wasn't tested."}, "notes": ["The force constants are from frozen waves at 12 distinct wavevectors, on a superlattice that is at least 11 Å across.", "The k-mesh stands for a supercell 42 Å across, and not the 48 or more that we aim at in a metal, to keep within our limits on one calculation's memory and time.", "The electrons are smeared by 0.15 eV, which weakens any anomaly that comes from the Fermi surface.", "The sums over the modes are given whether or not the crystal survives to each temperature, and leave out anharmonicity, thermal expansion and the electrons' part.", "The k-points can move a metal's low modes far: in our tests a denser mesh raised one by half in one metal, and made a large imaginary one real in another.", "An instability that the Fermi surface causes between the calculated wavevectors could be missed, as could a weak one to a uniform strain.", "The Debye temperature is that of a Debye spectrum with the same mean frequency, and can lie far from the usual one, which rests on the sound waves.", "The dispersion's lines are in the reciprocal axes of the conventional cell, and run from Γ up to the wave that doubles the primitive cell. A point with * is interpolated, which is least sure for the lowest branches, and can make a real mode imaginary.", "Wavevectors q are in the reciprocal axes of the conventional cell.", "The values leave out spin–orbit coupling."], "caution": "The crystal's structure or ground state is in some doubt; see the notes after the results.", "structure": {"cell": {"a": 5.912, "b": 3.622, "c": 12.376, "beta": 100.14}, "sites": [["Ir", "2e", 0.1043, 0.25, 0.2733], ["Ir", "2e", 0.2177, 0.25, 0.0489], ["Ir", "2e", 0.2948, 0.25, 0.7306], ["Ir", "2e", 0.2995, 0.25, 0.5009], ["Si", "2e", 0.0296, 0.25, 0.8583], ["Si", "2e", 0.4677, 0.25, 0.2246], ["Si", "2e", 0.4944, 0.25, 0.922], ["Si", "2e", 0.6438, 0.25, 0.6371], ["Si", "2e", 0.8917, 0.25, 0.4256]], "relaxed_in": "r²SCAN", "starting_structure": "a calculated one from the Materials Project"}, "values": {"has_imaginary_modes": false, "highest_frequency_cm-1": 506, "optical_frequencies_at_gamma_cm-1": [60, 60, 65, 71, 78, 91, 97, 99, 109, 116, 117, 131, 141, 147, 148, 153, 176, 180, 185, 195, 195, 245, 248, 255, 272, 273, 274, 275, 293, 306, 312, 328, 334, 337, 342, 345, 353, 359, 366, 369, 371, 394, 402, 413, 415, 431, 433, 440, 443, 482, 486], "frequencies_at_zone_boundary_cm-1": {"q = (0, 0, 1/2)": [35, 36, 39, 42, 67, 78, 80, 80, 82, 86, 97, 109, 115, 118, 118, 121, 141, 160, 169, 175, 180, 184, 192, 196, 245, 248, 261, 262, 272, 274, 293, 301, 303, 317, 320, 325, 336, 344, 356, 358, 359, 359, 363, 372, 380, 414, 414, 417, 423, 435, 440, 443, 483, 485], "q = (1/2, 1/2, 1/2)": [67, 67, 81, 81, 84, 84, 88, 88, 103, 103, 107, 107, 132, 132, 150, 150, 158, 158, 161, 161, 177, 177, 178, 178, 249, 249, 267, 267, 270, 270, 274, 274, 304, 304, 324, 324, 334, 334, 353, 353, 371, 371, 377, 377, 388, 388, 417, 417, 455, 455, 464, 464, 506, 506], "q = (1/2, 1/2, 0)": [68, 68, 73, 73, 84, 84, 89, 89, 93, 93, 126, 126, 136, 136, 144, 144, 150, 150, 164, 164, 176, 176, 181, 181, 250, 250, 268, 268, 269, 269, 273, 273, 304, 304, 325, 325, 334, 334, 352, 352, 369, 369, 377, 377, 386, 386, 421, 421, 453, 453, 465, 465, 506, 506], "q = (1/2, 0, 0)": [69, 75, 77, 81, 88, 88, 94, 94, 101, 101, 108, 112, 119, 129, 129, 139, 142, 145, 149, 159, 168, 176, 186, 187, 261, 263, 270, 272, 272, 274, 296, 296, 307, 319, 320, 330, 331, 337, 343, 349, 353, 360, 360, 376, 396, 397, 397, 414, 439, 445, 445, 452, 496, 497], "q = (1/2, 0, 1/2)": [70, 77, 78, 83, 89, 90, 93, 94, 100, 104, 109, 112, 115, 116, 132, 142, 144, 146, 150, 158, 170, 178, 185, 185, 260, 263, 269, 271, 272, 277, 296, 297, 307, 317, 322, 330, 330, 338, 343, 352, 353, 360, 365, 366, 393, 395, 406, 414, 439, 444, 445, 453, 495, 497], "q = (0, 1/2, 1/2)": [77, 77, 90, 90, 92, 92, 103, 103, 108, 108, 124, 124, 139, 139, 143, 143, 153, 153, 156, 156, 168, 168, 179, 179, 249, 249, 264, 264, 266, 266, 279, 279, 302, 302, 327, 327, 333, 333, 356, 356, 376, 376, 380, 380, 383, 383, 414, 414, 453, 453, 459, 459, 504, 504], "q = (0, 1/2, 0)": [77, 77, 79, 79, 95, 95, 101, 101, 110, 110, 133, 133, 137, 137, 145, 145, 148, 148, 157, 157, 168, 168, 179, 179, 249, 249, 261, 261, 270, 270, 276, 276, 303, 303, 327, 327, 333, 333, 355, 355, 371, 371, 382, 382, 384, 384, 416, 416, 451, 451, 460, 460, 504, 504]}, "dispersion_cm-1": {"(ζ, 0, 0)": {"ζ = 0": [0, 0, 0, 60, 60, 65, 71, 78, 91, 97, 99, 109, 116, 117, 131, 141, 147, 148, 153, 176, 180, 185, 195, 195, 245, 248, 255, 272, 273, 274, 275, 293, 306, 312, 328, 334, 337, 342, 345, 353, 359, 366, 369, 371, 394, 402, 413, 415, 431, 433, 440, 443, 482, 486], "ζ = 1/4*": [43, 44, 69, 69, 76, 85, 86, 91, 93, 98, 106, 110, 114, 116, 125, 135, 142, 152, 154, 169, 178, 182, 188, 193, 253, 260, 262, 271, 272, 273, 287, 295, 306, 315, 325, 325, 336, 341, 344, 346, 360, 361, 367, 377, 395, 400, 402, 415, 435, 439, 444, 444, 490, 492], "ζ = 1/2": [69, 75, 77, 81, 88, 88, 94, 94, 101, 101, 108, 112, 119, 129, 129, 139, 142, 145, 149, 159, 168, 176, 186, 187, 261, 263, 270, 272, 272, 274, 296, 296, 307, 319, 320, 330, 331, 337, 343, 349, 353, 360, 360, 376, 396, 397, 397, 414, 439, 445, 445, 452, 496, 497]}, "(0, ζ, 0)": {"ζ = 0": [0, 0, 0, 60, 60, 65, 71, 78, 91, 97, 99, 109, 116, 117, 131, 141, 147, 148, 153, 176, 180, 185, 195, 195, 245, 248, 255, 272, 273, 274, 275, 293, 306, 312, 328, 334, 337, 342, 345, 353, 359, 366, 369, 371, 394, 402, 413, 415, 431, 433, 440, 443, 482, 486], "ζ = 1/4": [54, 65, 78, 85, 87, 89, 93, 98, 107, 111, 112, 115, 124, 128, 137, 142, 146, 149, 152, 169, 179, 179, 186, 189, 246, 247, 257, 263, 266, 284, 290, 291, 296, 302, 313, 332, 352, 355, 360, 361, 363, 369, 374, 386, 389, 392, 396, 421, 424, 444, 461, 466, 484, 489], "ζ = 1/2": [77, 77, 79, 79, 95, 95, 101, 101, 110, 110, 133, 133, 137, 137, 145, 145, 148, 148, 157, 157, 168, 168, 179, 179, 249, 249, 261, 261, 270, 270, 276, 276, 303, 303, 327, 327, 333, 333, 355, 355, 371, 371, 382, 382, 384, 384, 416, 416, 451, 451, 460, 460, 504, 504]}, "(0, 0, ζ)": {"ζ = 0": [0, 0, 0, 60, 60, 65, 71, 78, 91, 97, 99, 109, 116, 117, 131, 141, 147, 148, 153, 176, 180, 185, 195, 195, 245, 248, 255, 272, 273, 274, 275, 293, 306, 312, 328, 334, 337, 342, 345, 353, 359, 366, 369, 371, 394, 402, 413, 415, 431, 433, 440, 443, 482, 486], "ζ = 1/4*": [18, 21, 42, 50, 56, 66, 76, 79, 88, 97, 103, 109, 116, 117, 118, 131, 143, 156, 163, 176, 180, 184, 194, 196, 245, 248, 257, 266, 272, 274, 288, 293, 304, 315, 327, 328, 336, 345, 348, 355, 359, 364, 366, 372, 386, 409, 414, 415, 427, 434, 440, 443, 482, 486], "ζ = 1/2": [35, 36, 39, 42, 67, 78, 80, 80, 82, 86, 97, 109, 115, 118, 118, 121, 141, 160, 169, 175, 180, 184, 192, 196, 245, 248, 261, 262, 272, 274, 293, 301, 303, 317, 320, 325, 336, 344, 356, 358, 359, 359, 363, 372, 380, 414, 414, 417, 423, 435, 440, 443, 483, 485]}}, "density_of_states": {"bin_width_cm-1": 40, "percent_of_modes": [0, 5, 17, 12, 10, 0, 11, 9, 10, 11, 5, 6, 4]}, "mean_frequency_cm-1": 252, "mean_frequency_by_element_cm-1": {"Ir": 137, "Si": 345}, "debye_temperature_of_the_mean_frequency_K": 484, "widest_gap_cm-1": 48, "branch_groups": [{"branches": 24, "range_cm-1": [0, 196], "kinetic_energy_percent": {"Ir": 94}}, {"branches": 28, "range_cm-1": [244, 467], "kinetic_energy_percent": {"Si": 95}}, {"branches": 2, "range_cm-1": [478, 506], "kinetic_energy_percent": {"Si": 96}}], "zero_point_energy_meV_per_atom": 46.9, "vibrational_free_energy_meV_per_atom": {"50 K": 47, "100 K": 44, "200 K": 31, "298 K": 8, "600 K": -100, "1000 K": -302}, "vibrational_entropy_J_per_K_mol_atoms": {"50 K": 2.2, "100 K": 7.5, "200 K": 17.8, "298 K": 25.9, "600 K": 42.0, "1000 K": 54.5}, "isochoric_heat_capacity_J_per_K_mol_atoms": {"50 K": 4.7, "100 K": 11.1, "200 K": 18.6, "298 K": 21.6, "600 K": 24.0, "1000 K": 24.6}, "isochoric_specific_heat_at_298_K_J_per_g_K": 0.214, "mean_on_site_force_constant_N_per_m": {"Ir": 260, "Si": 210}, "rms_displacement_along_one_axis_at_298_K_Å": {"Ir": 0.059, "Si": 0.064}, "rms_displacement_along_one_axis_at_0_K_Å": {"Ir": 0.028, "Si": 0.044}, "rms_displacement_by_axis_at_298_K_Å": {"Ir": {"a": 0.056, "b": 0.066, "c": 0.054}, "Si": {"a": 0.066, "b": 0.064, "c": 0.063}}}, "ground_state": {"method": "r²SCAN", "program": "dft", "energy_above_hull_meV_per_atom": 0, "magnetic_order": "none"}, "notes_on_the_results": {"notes": ["The zone's boundary is listed only where a wave doubles the cell. The softest mode there has 86% of its kinetic energy on Ir and 14% on Si, and moves the atoms mostly along b.", "The remaining notes are on the crystal's structure and ground state.", "Learned potentials relaxed some other structures of this formula and put them higher, and DFT didn't calculate them, so one may still be lower."]}, "run_times": {"this_property": ["r²SCAN single point, 203 runs: from 17 s (18 atoms, 256 k-points) to 4.0 min (72 atoms, 64 k-points) on 16 vCPUs, summing to 4.5 h.", "phonopy, phonon spectrum and thermal properties from given force constants (18 atoms): 2 s on 4 vCPUs (AMD EPYC).", "phonopy, phonon density of states from given force constants (18 atoms): 2 s on 4 vCPUs (AMD EPYC).", "phonopy, phonon dispersion from given force constants (18 atoms): 1 s on 4 vCPUs (AMD EPYC).", "Together these used 72 vCPU-hours."]}}